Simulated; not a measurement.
{"formula": "ZrCo3B2", "space_group": "P6/mmm", "property": "optical response and colour of a metal", "method": {"name": "r²SCAN", "program": "dft", "known_error": "In our tests on 21 metals, its reflectance near 633 nm missed the measured one by 4 percentage points in the median, but by 19 to 28 in copper, TiN and AuAl₂, and in an earlier test by 38 in VN."}, "notes": ["The spectrum is that of independent particles, without local fields or spin–orbit coupling. The free electrons' damping isn't calculated, but taken as 0.1 eV. The transitions between bands are smeared by 0.1 eV, and their lifetimes, which would smooth peaks and dips, are left out.", "A reflectance is a flat surface's at normal incidence, and the colour is that of its mirror reflection in daylight. They and ε are means over polarisations. The film is free-standing and has that mean ε, and the sunlight is AM1.5G. The sphere is far smaller than the wavelength, and a value for a range is a mean over photon energy.", "The lowest plasmon is taken as the first energy at which ε₁ rises through zero with an ε₂ under 2, or under 5 if that zero is sharp. The strongest peak of energy loss can lie far higher. Over 8 eV ε₁ often grazes zero, so the plasmon can be many eV wide, and another zero could have counted. Its energy hasn't been tested against measurement.", "The remaining notes are on the crystal's structure and ground state.", "A real form can lie above another if it is made at high pressure or temperature. DFT can also misrank two forms, as r²SCAN puts rutile above anatase, and hcp Co above bcc.", "r²SCAN puts the magnetic metals Cr, Fe and Co too low in energy beside many of their compounds, so one that has been made can seem unstable, most of all where that element is among its competing phases."], "caution": "The crystal's structure or ground state is in some doubt; see the notes after the results.", "values": {"unscreened_plasma_energy_of_free_electrons_eV": 4.67, "least_unscreened_plasma_energy_over_polarisations_eV": 2.95, "polarisation_of_plasmon_and_onset": "along c", "lowest_plasmon_eV": 14.0, "interband_onset_eV": null, "reflectance_percent": {"450 nm": 52, "550 nm": 53, "633 nm": 61, "650 nm": 62}, "permittivity_at_633_nm": {"ε1": -5.5, "ε2": 25}, "interband_ε2": {"0.5 eV": 59, "0.75 eV": 39, "1 eV": 31, "1.25 eV": 27, "1.5 eV": 27, "2 eV": 22, "3 eV": 15, "5 eV": 8.1}, "plasmonic_quality_−ε1/ε2_at_633_nm": 0.23, "colour_CIELAB": {"L*": 79, "a*": 2, "b*": 3, "C*": 4}, "sunlight_absorbed_by_an_opaque_piece_percent": 39, "daylight_through_a_10_nm_film_percent": 23, "width_of_hyperbolic_range_eV": 0.0, "absorption_of_a_small_sphere_in_water_um2_per_um3": {"400 to 700 nm": 15, "700 to 1350 nm": 3.6}, "mean_interband_ε2_from_800_to_2500_nm": 35}, "structure": {"cell": {"a": 4.834, "c": 3.008}, "sites": [["Zr", "1a", 0, 0, 0], ["Co", "3g", 0.5, 0, 0.5], ["B", "2c", "1/3", "2/3", 0]], "relaxed_in": "r²SCAN", "starting_structure": "a calculated one from the Materials Project"}, "ground_state": {"method": "r²SCAN", "program": "dft", "energy_above_hull_meV_per_atom": 57, "magnetic_order": "none"}, "notes_on_the_results": {"notes": ["The free electrons' plasma energy is 4.67 eV (2.9 across c and 6.9 along c). The plasmon is given for light polarised along c, where the crystal conducts best. That polarisation's ε₁ first rises through zero at 2.20 eV, but with an ε₂ of 14 that is too damped to count as a plasmon. The lowest zero that is sharp, or has little loss, is the plasmon at 14.00 eV.", "Up to 8 eV, the mean ε₂ of the transitions between bands has a local peak of 12 at 5.5 eV. For light polarised along c, the ε₂ of the transitions between bands is already over 1 at 0.3 eV, the lowest energy that is looked at, so no onset is given. A clear window, in which it stays under 1 just above the plasmon, is looked for only where the plasmon lies under 5 eV.", "At 633 nm, depending on the polarisation, it reflects 64% across c and 57% along c, a contrast of 6 points by the unrounded values.", "Between 0.5 and 5 eV, a small sphere of it in water absorbs with its most prominent peak at 4.80 eV, where its cross-section for each volume is 49 μm² per μm³ and ε is 1.1 + 7.0i for the polarisation that absorbs most. The sphere's plasmon needs ε₁ near −3.5 and a small ε₂.", "From 5.53 eV to 7.44 eV, ε₁ is negative for one polarisation and positive for another, and that is the widest of several such stretches. But to count as hyperbolic it has to be larger in size than ε₂ in both, and no such range is 0.05 eV wide. Within that stretch it comes nearest at 6.60 eV, where ε is 2.1 + 7.3i across c and −5.8 + 5.0i along c.", "The remaining notes are on the crystal's structure and ground state.", "Another structure of this formula, one from the Materials Project in space group R-3m, lies 10 meV per atom below the crystal."]}, "run_times": {"this_property": ["r²SCAN single point with independent-particle optics (6 atoms, 1,134 k-points, 42 empty bands): 4.1 min on 4 vCPUs (AMD EPYC)."]}}